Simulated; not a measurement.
{"formula": "CH3O3PPb", "space_group": "R-3", "property": "electric field gradients and quadrupole couplings", "method": {"name": "r²SCAN+rVV10", "program": "dft", "known_error": "In our tests on 74 crystals, 83 quadrupole couplings of various elements lay typically 10% from the measured ones, and within 25% four times in five, though small ones can be far off."}, "notes": ["The gradients are for atoms at rest. Vzz is the tensor's principal value of largest size. A coupling is the size of eQVzz/h, for the isotope's tabulated quadrupole moment Q (Stone, IAEA, INDC(NDS)-0833, 2021). A site's number counts its element's sites in the structure's order.", "Spin–orbit coupling is left out, which can move the gradients at and beside Pb. In our tests it moved some heavy elements' by next to nothing, and Bi's in Bi₂Se₃ by over half.", "We haven't compared a gradient at Pb with measurement, so the known error doesn't cover it.", "Our tests had no ²H. Where water or a CH₃, NH₃ or NH₄ group turns, a measured coupling is an average, and can be far smaller.", "The remaining notes are on the crystal's structure and ground state.", "The gap in r²SCAN+rVV10 is typically 20 to 30% too narrow, by our tests.", "With spin–orbit coupling a gap in r²SCAN+rVV10 is usually too narrow, so it needn't be nearer the real one than the gap without."], "caution": "The crystal's structure or ground state is in some doubt; see the notes after the results.", "values": {"sites": {"Pb": {"Vzz_1e21_V_per_m2": -24.5, "asymmetry": 0.22}, "H1": {"Vzz_1e21_V_per_m2": 2.85, "asymmetry": 0.01, "isotope": "2H", "quadrupole_coupling_size_MHz": 0.197, "highest_NQR_line_MHz": 0.148}, "H2": {"Vzz_1e21_V_per_m2": 2.85, "asymmetry": 0.01, "isotope": "2H", "quadrupole_coupling_size_MHz": 0.197, "highest_NQR_line_MHz": 0.148}, "H3": {"Vzz_1e21_V_per_m2": 2.8, "asymmetry": 0.02, "isotope": "2H", "quadrupole_coupling_size_MHz": 0.193, "highest_NQR_line_MHz": 0.146}, "C": {"Vzz_1e21_V_per_m2": -0.181, "asymmetry": 0.79}, "P": {"Vzz_1e21_V_per_m2": 1.3, "asymmetry": 0.57}, "O1": {"Vzz_1e21_V_per_m2": 8.66, "asymmetry": 0.41, "Vzz_axis": "at 13° to its shortest bond (to P)", "isotope": "17O", "quadrupole_coupling_size_MHz": 5.36, "highest_NQR_line_MHz": 1.56}, "O2": {"Vzz_1e21_V_per_m2": 8.0, "asymmetry": 0.45, "Vzz_axis": "towards a neighbouring P", "isotope": "17O", "quadrupole_coupling_size_MHz": 4.95, "highest_NQR_line_MHz": 1.43}, "O3": {"Vzz_1e21_V_per_m2": 8.11, "asymmetry": 0.3, "Vzz_axis": "towards a neighbouring P", "isotope": "17O", "quadrupole_coupling_size_MHz": 5.02, "highest_NQR_line_MHz": 1.48}}}, "structure": {"cell": {"a": 19.504, "c": 6.89}, "sites": [["Pb", "18f", 0.0479, 0.4455, 0.3621], ["H", "18f", 0.0193, 0.1507, 0.3415], ["H", "18f", 0.0795, 0.1616, 0.136], ["H", "18f", 0.0919, 0.8759, 0.3504], ["C", "18f", 0.0715, 0.1923, 0.2585], ["P", "18f", 0.0601, 0.4536, 0.8379], ["O", "18f", 0.0169, 0.7641, 0.9489], ["O", "18f", 0.0137, 0.4056, 0.0149], ["O", "18f", 0.0101, 0.4723, 0.6994]], "relaxed_in": "r²SCAN+rVV10", "starting_structure": "a calculated one from the Materials Project"}, "ground_state": {"method": "r²SCAN+rVV10", "program": "dft", "energy_above_hull_meV_per_atom": 22, "magnetic_order": "none"}, "notes_on_the_results": {"notes": ["By Löwdin's projections, O1's p orbital along the axis of Vzz holds 1.53 electrons, and the two across it 1.78 each on average; O2's p orbital along the axis of Vzz holds 1.55 electrons, and the two across it 1.77 each on average; O3's p orbital along the axis of Vzz holds 1.55 electrons, and the two across it 1.77 each on average. These counts move charge from anions to cations, so they compare only between sites with like neighbours, and to about 0.03 electron. In our tests such counts followed large changes of a gradient, but not always those of about 10%.", "The remaining notes are on the crystal's structure and ground state.", "The ground state's band edges weren't searched for again with spin–orbit coupling, so its gap with that may be too wide."]}, "run_times": {"this_property": ["r²SCAN+rVV10 single point with electric field gradients (54 atoms, 54 k-points): 24 s on 16 vCPUs (AMD EPYC).", "r²SCAN+rVV10 single point (54 atoms, 54 k-points): 37 s on 16 vCPUs (AMD EPYC).", "Together these used 16 vCPU-minutes."]}}